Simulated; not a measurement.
{"formula": "CrCo5", "space_group": "Amm2", "property": "Bader charges", "method": {"name": "r²SCAN, with Bader's analysis of the density", "program": "our DFT code", "known_error": "In our tests on over 100 crystals, our DFT code's and VASP's mean charges of an element differed by 0.01 e in the median, and by about 0.3 e at most, in perchlorates, where our DFT code's match a calculation with all the electrons."}, "notes": ["Sites are numbered by element in the order of the structure's list, and are given only where an element's atoms differ by 0.05 e or more.", "A Bader charge is not an oxidation state: in a salt it's usually smaller, and in an alloy it also counts how the atoms share the space.", "Our own script averages the atoms' charges, and gives any maximum of the density on a bond between two like atoms of a non-metal or metalloid to those atoms.", "Electrons between the atoms, as in an electride, count as an atom's unless the density has a maximum there.", "The remaining notes are on the crystal's structure and ground state.", "r²SCAN puts the magnetic metals Cr, Fe and Co too low in energy beside many of their compounds, so one that has been made can seem unstable, most of all where that element is among its competing phases.", "r²SCAN can give a metal moments that are too large, or that the real one lacks, and can choose the wrong order."], "structure": {"cell": {"a": 3.999, "b": 2.505, "c": 13.004}, "sites": [["Cr", "2a", 0, 0, 0], ["Co", "2a", 0, 0, 0.3311], ["Co", "2a", 0, 0, 0.6688], ["Co", "2b", 0.5, 0, 0.112], ["Co", "2b", 0.5, 0, 0.4409], ["Co", "2b", 0.5, 0, 0.7777]], "relaxed_in": "r²SCAN", "starting_structure": "a calculated one from the Alexandria database"}, "values": {"mean_charges_e": {"Cr": 0.61, "Co": -0.12}, "charges_of_unlike_sites_e": {"Co1": -0.13, "Co2": -0.13, "Co3": -0.11, "Co4": -0.28, "Co5": 0.03}, "mean_basin_volumes_Å3": {"Cr": 10.0, "Co": 11.0}}, "ground_state": {"method": "r²SCAN", "program": "our DFT code", "energy_above_hull_meV_per_atom": 166, "magnetic_order": "ferrimagnetic"}, "run_times": {"this_property": ["Our DFT code, r²SCAN single point with Bader charges (6 atoms, 1,280 k-points, spin-polarised): 2.8 min on 4 vCPUs (AMD EPYC)."]}}